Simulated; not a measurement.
{"formula": "BaRh4S8", "space_group": "C2/m", "property": "relaxed structure and formation energy", "method": {"name": "r²SCAN", "program": "dft", "known_error": "On compounds other than oxides and halides in our tests, it missed measured formation enthalpies by 0.06 eV per atom and volumes by 1.6% on average. Its competing phases and elements may have used any of our builds. Put on one zero, their energies agreed within 0.13 meV per atom in nine of ten, but about one magnetic run in fifty ended in another state."}, "notes": ["A learned potential took the relaxation's first steps, and DFT finished it. No distortion of lower symmetry was looked for, except any that an order of spins or orbitals brings, so the crystal may be unstable against one.", "The hull is built from a list of measured and predicted phases of these elements, in the same method. Most of those were relaxed by a learned potential and then loosely by DFT, which in a few left the potential's cell as it was.", "In our tests the cohesive energies of 22 transition metals missed by 0.4 eV per atom on average, and a compound carries its elements' errors in proportion.", "A label such as Rh1 counts that element's sites, in the structure's order.", "The formation energy is relative to bcc Ba, fcc Rh and orthorhombic S₈.", "Our list of phases has no other structure of this formula, so none was compared."], "values": {"formation_energy_eV_per_atom": -0.897, "energy_above_hull_meV_per_atom": 0, "cohesive_energy_eV_per_atom": 4.55, "band_gap_eV": 1.0, "gap_is_direct": false, "least_direct_gap_eV": 1.29, "density_g_per_cm3": 5.63, "volume_Å3_per_atom": 18.28, "magnetic_order": "none", "dimensions_of_bonding": 3, "is_polar": false, "nearest_neighbours_Å": {"Rh–S": 2.28, "Ba–S": 3.11}, "neighbours": {"Ba": "10 S (2 at 3.11, 4 at 3.25 and 4 at 3.50 Å)", "Rh1 and Rh2": "6 S at 2.28 to 2.44 Å [RhS₆ octahedron, angles 79 to 102°]", "S1": "3 Rh (1 at 2.28 and 2 at 2.33 Å) and 1 Ba at 3.11 Å", "S2": "3 Rh (2 at 2.40 and 1 at 2.42 Å) and 2 Ba at 3.25 Å", "S3": "3 Rh (1 at 2.43 and 2 at 2.44 Å) and 2 Ba at 3.50 Å", "S4": "3 Rh (1 at 2.29 and 2 at 2.34 Å) and 1 S at 2.43 Å"}, "shortest_distances_of_other_pairs_Å": {"Rh–Rh": 3.6, "Ba–Ba": 3.62}, "lowest_mixture_of_other_formulas": [{"formula": "RhS2", "space_group": "Pnma", "share_of_atoms": 0.462, "formation_energy_eV_per_atom": -0.568, "structure_is_by_analogy": true}, {"formula": "Rh2S3", "space_group": "Pbcn", "share_of_atoms": 0.385, "formation_energy_eV_per_atom": -0.626, "structure_is_from": "the Materials Project"}, {"formula": "BaS", "space_group": "Fm-3m", "share_of_atoms": 0.154, "formation_energy_eV_per_atom": -2.428, "structure_is_from": "the Materials Project"}], "energy_above_that_mixture_meV_per_atom": -21}, "structure": {"cell": {"a": 15.266, "b": 3.617, "c": 10.993, "beta": 128.45}, "sites": [["Ba", "2a", 0, 0, 0], ["Rh", "4i", 0.1315, 0, 0.4636], ["Rh", "4i", 0.3361, 0, 0.1803], ["S", "4i", 0.0475, 0, 0.7627], ["S", "4i", 0.2963, 0, 0.9303], ["S", "4i", 0.3343, 0, 0.6518], ["S", "4i", 0.3998, 0, 0.4323]], "relaxed_in": "r²SCAN", "before_relaxation": {"source": "a guess, made by putting other elements into another crystal's structure, and relaxing or resizing it with learned potentials", "space_group": "C2/m", "cell": {"a": 15.275, "b": 3.627, "c": 10.92, "beta": 127.96}, "sites": [["Ba", "2a", 0, 0, 0], ["Rh", "4i", 0.1311, 0, 0.4631], ["Rh", "4i", 0.3377, 0, 0.1817], ["S", "4i", 0.0474, 0, 0.7623], ["S", "4i", 0.2954, 0, 0.929], ["S", "4i", 0.3322, 0, 0.6491], ["S", "4i", 0.4026, 0, 0.4346]]}}, "notes_on_the_results": {"notes": ["Through its 10 S, Ba shares faces with 2 Ba and 2 Rh, edges with 6 Rh, and corners with 12 Rh. Through its 6 S, Rh1 shares a face with 1 Ba, edges with 4 Rh, and corners with 4 Ba and 4 Rh (Rh–S–Rh 119 to 122°). Through its 6 S, Rh2 shares edges with 3 Ba and 4 Rh, and corners with 2 Ba and 4 Rh (Rh–S–Rh 119 to 122°).", "The relaxed crystal is itself among the listed phases, one built by analogy with a form of BaIr₄S₈.", "No moments survive from a start with parallel spins.", "The band gap is indirect, from the zone-boundary point k = (1, 0, 0) to a point near k = (0.06, 0.37, −0.49). The least direct gap lies at a point near k = (0.05, 0.32, −0.51). Here k is in the reciprocal axes of the conventional cell.", "At its size, the gap in r²SCAN is typically 20 to 40% too narrow, by our tests, and can be under half the real one."]}, "run_times": {"relaxation_and_ground_state": ["The learned potential PET-MAD, first guess at the structure, which DFT may not use (13 atoms): 9 s on 4 vCPUs (Intel Xeon).", "r²SCAN single point, 2 runs (13 atoms): 13 s (48 k-points, spin-polarised) and 15 s (180 k-points) on 4 vCPUs (AMD EPYC).", "r²SCAN relaxation (13 atoms, 48 k-points, 7 steps): 9 s on 16 vCPUs (AMD EPYC).", "r²SCAN single point with band energies (13 atoms, 48 k-points, bands at 90 k-points): 8 s on 16 vCPUs (AMD EPYC).", "r²SCAN single point with band energies, 2 runs (13 atoms, 48 k-points): 14 s (bands at 32 k-points) and 16 s (bands at 41 k-points) on 4 vCPUs (AMD EPYC).", "Together these used 9.0 vCPU-minutes."]}}